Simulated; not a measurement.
{"formula": "Mg4Al3", "space_group": "P6_3/m", "property": "relaxed structure and formation energy", "method": {"name": "r²SCAN", "program": "dft", "known_error": "On alloys and other crystals with few anions or none in our tests, it missed measured formation enthalpies by 0.05 eV per atom and volumes by 1.5% on average. Its competing phases and elements may have used any of our builds. Put on one zero, their energies agreed within 0.13 meV per atom in nine of ten, but about one magnetic run in fifty ended in another state."}, "notes": ["A learned potential took the relaxation's first steps, and DFT finished it. No distortion of lower symmetry was looked for, except any that an order of spins or orbitals brings, so the crystal may be unstable against one.", "The hull is built from a list of measured and predicted phases of these elements, in the same method. Most of those were relaxed by a learned potential and then loosely by DFT, which in a few left the potential's cell as it was.", "The states at the Fermi level are averaged over about 0.1 eV.", "A label such as Mg1 counts that element's sites, in the structure's order.", "The formation energy is relative to hcp Mg and fcc Al."], "values": {"formation_energy_eV_per_atom": 0.041, "energy_above_hull_meV_per_atom": 59, "cohesive_energy_eV_per_atom": 2.48, "band_gap_eV": 0.0, "states_at_fermi_level_per_eV_per_atom": 0.45, "unenhanced_sommerfeld_coefficient_mJ_per_K2_per_mol_of_atoms": 1.06, "density_g_per_cm3": 2.18, "volume_Å3_per_atom": 19.42, "magnetic_order": "none", "dimensions_of_bonding": 3, "is_polar": false, "nearest_neighbours_Å": {"Mg–Al": 2.89}, "neighbours": {"Mg1": "9 Al (6 at 3.00 and 3 at 3.02 Å) and 3 Mg at 3.02 Å [anticuboctahedron]", "Mg2": "5 Al at 2.89 to 3.15 Å and 7 Mg (1 at 3.02, 4 at 3.04 and 2 at 3.10 Å) [anticuboctahedron]", "Al": "8 Mg at 2.89 to 3.15 Å and 4 Al (2 at 2.97 and 2 at 2.99 Å) [anticuboctahedron]"}, "lowest_mixture_of_other_formulas": [{"formula": "Mg3Al2", "space_group": "P4_132", "share_of_atoms": 0.893, "formation_energy_eV_per_atom": -0.018, "structure_is_from": "OQMD"}, {"formula": "MgAl2", "space_group": "P6_3/mmc", "share_of_atoms": 0.107, "formation_energy_eV_per_atom": -0.012, "structure_is_from": "the Materials Project"}], "energy_above_that_mixture_meV_per_atom": 59}, "measured": ["Measured on Mg4Al3 (phase not stated): density 2.15 g/cm³."], "structure": {"cell": {"a": 7.988, "c": 4.92}, "sites": [["Mg", "2c", "1/3", "2/3", 0.25], ["Mg", "6h", 0.0366, 0.2403, 0.25], ["Al", "6h", 0.4835, 0.3869, 0.25]], "relaxed_in": "r²SCAN", "before_relaxation": {"source": "a calculated one from the Open Quantum Materials Database", "space_group": "P6_3/m", "cell": {"a": 8.044, "c": 4.954}, "sites": [["Mg", "2c", "1/3", "2/3", 0.25], ["Mg", "6h", 0.037, 0.2405, 0.25], ["Al", "6h", 0.4832, 0.3862, 0.25]]}}, "notes_on_the_results": {"notes": ["Another structure of this formula, one from Alexandria in space group P6/mmm, lies 19 meV per atom below the crystal. That structure has a formation energy of 0.022 eV per atom and 19.9 Å³ per atom, and is listed with 7 atoms in its primitive cell. On its own mesh of k-points, that structure's gap is zero in r²SCAN.", "No moments survive from a start with parallel spins."]}, "run_times": {"relaxation_and_ground_state": ["The learned potential PET-MAD, first guess at the structure, which DFT may not use (14 atoms): 9 s on 4 vCPUs (AMD EPYC).", "r²SCAN single point, 2 runs (14 atoms): 6 s (175 k-points, light settings) and 10 s (45 k-points, spin-polarised) on 4 vCPUs.", "r²SCAN single point, 2 runs (14 atoms): 9 s (490 k-points) and 11 s (175 k-points, spin-polarised, light settings) on 16 vCPUs.", "r²SCAN relaxation (14 atoms, 200 k-points, 5 steps): 6 s on 16 vCPUs (Intel Xeon).", "r²SCAN single point with band energies (14 atoms, 200 k-points, bands at 128 k-points): 6 s on 16 vCPUs (Intel Xeon).", "Together these used 10 vCPU-minutes."]}}